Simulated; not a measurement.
{"formula": "Tl2AgMnBr5", "space_group": "Cmc2_1", "property": "altermagnetism and spin splitting", "method": {"name": "r²SCAN+U+rVV10 (U = 1.7 eV on Mn)", "program": "dft", "known_error": "Its classing of a given order agreed with a second analysis for all 137 antiferromagnets in our tests, so it is as sure as the calculated order and structure."}, "notes": ["The values leave out spin–orbit coupling.", "The remaining notes are on the crystal's structure and ground state.", "In our tests on five chlorides and bromides, the gap in r²SCAN with a U was up to 1.5 eV too narrow.", "With spin–orbit coupling a gap in r²SCAN+U+rVV10 is usually too narrow, so it needn't be nearer the real one than the gap without.", "r²SCAN+U+rVV10 can choose the wrong magnetic order, or give one to a crystal that really has none."], "caution": "Some of these results are doubtful; see the notes after them.", "structure": {"cell": {"a": 4.102, "b": 18.445, "c": 13.859}, "sites": [["Tl", "4a", 0, 0.1102, 0], ["Tl", "4a", 0, 0.1377, 0.3812], ["Ag", "4a", 0, 0.4905, 0.2338], ["Mn", "4a", 0, 0.2043, 0.6761], ["Br", "4a", 0, 0.0612, 0.6341], ["Br", "4a", 0, 0.2846, 0.0445], ["Br", "4a", 0, 0.3107, 0.3057], ["Br", "4a", 0, 0.3515, 0.6878], ["Br", "4a", 0, 0.492, 0.9188]], "relaxed_in": "r²SCAN+U+rVV10 (U = 1.7 eV on Mn)", "starting_structure": "a calculated one from the Alexandria database"}, "values": {"is_altermagnet": false, "largest_spin_moment_within_a_sphere_μB": 4.58, "best_other_order_less_best_altermagnet_meV_per_magnetic_atom": -0.3}, "ground_state": {"method": "r²SCAN+U+rVV10", "program": "dft", "energy_above_hull_meV_per_atom": 32, "magnetic_order": "antiferromagnetic"}, "notes_on_the_results": {"notes": ["In the calculated order, spins are parallel out to 4.10 Å, and opposed in all of the Mn–Mn pairs at 7.42 Å and in none at 8.20 Å. The real crystal's pattern can be another.", "It isn't an altermagnet, since a translation takes one spin's atoms to the other's, which makes the two spins' bands the same at every k-point. Of the orders that were searched, the best altermagnet lies within 0.5 meV per Mn of it, which is too close to rank. That compares the best order of each sort on the structure and k-points of the search's rougher runs, and so leaves out what each gains by relaxing. The two oppose about the same shares of the near pairs of spins, so a list of orders by those shares may show them as one.", "The remaining notes are on the crystal's structure and ground state.", "The crystal's relaxation moved far from the starting structure.", "The ground state's band edges weren't searched for again with spin–orbit coupling, so its gap with that may be too wide."]}}